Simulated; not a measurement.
{"property": "formation energy and charge levels of a defect in a 2D semiconductor or insulator", "host": "monolayer MoS₂ (2H)", "formula": "MoS2", "defect": "Nb on a site of Mo beside an adatom of H", "symbol": "Nb_Mo–H_ad", "series": ["Atoms on a site of Mo, beside an adatom of H, in monolayer MoS₂, with what is put in changing", "Monolayers with Nb on the site of a cation beside H as an adatom, with the host changing"], "method": "Plane-wave PAW DFT in our DFT code, on a free-standing monolayer that repeats only in its plane, with no symmetry and no vibrations. r²SCAN+rVV10 made 117 rough relaxations in a cell of 48 sites at one k-point, from different sites, remade bonds, random moves and net spins, and from the lowest neutral shapes among 120 relaxations in the learned potential PET-MAD and in another. r²SCAN+rVV10 relaxed the lowest few at each charge in the main cell of 108 sites at Γ, and HSE06, which has no dispersion here, relaxed the lowest few of those, and each charge's shape at the next. r²SCAN+rVV10 also tried HSE06's lowest. rev-vdW-DF2 relaxed only r²SCAN+rVV10's lowest, or failing that HSE06's. Each of these three functionals has its own lattice, which is held. Forces were brought under 0.025 eV/Å. The charges from −2 to +2 were tried. The screened hybrid is a single point on HSE06's structure. It is r²SCAN with a share of exact exchange that follows the sheet's calculated screening, from 6% at short range to 100% at long range. Spin–orbit coupling is only in the values that name it, which are single points with any moment along the normal. Each listed charge's lowest state in the main cell was tested by our DFT code's search for lower electronic states. A charged cell is corrected to a lone defect by our own form of the dielectric-slab correction (after Komsa and others, Phys. Rev. X 4, 031044), with r²SCAN+rVV10's static polarisabilities and the far atoms' potentials.", "lab_check_and_known_error": "This kind missed its lab check for levels, sites and ionisation energies, and passed it for the type of doping. The levels were measured by tunnelling in Mo and W dichalcogenides on substrates, while these sheets are free, and are themselves uncertain by 0.1 to 0.35 eV. With spin–orbit shifts added, HSE06's one-electron levels missed 21 measured depths by 0.30 eV on average (14% of the gap, against a mark of 10%), mostly by being shallower, and ordered 87% of clearly different pairs rightly. Its charge transition levels missed 12 by 0.29 eV (15%), the screened hybrid's by 0.27 (14%), and both ordered only 55% rightly. HSE06 had the measured type of doping in 24 of 26 cases, and the site, shape or spin in 10 of 14, some of them measured on thicker crystals, and two hosts' ionisation energies missed by 3% on average. Before doubtful measurements were set aside those were 25 of 29, 10 of 15 and, for three hosts, 6%. No formation energy was checked against a measurement. In r²SCAN+rVV10, and mostly in Mo and W dichalcogenides, a cell about twice as large moved formation energies and levels by 0.02 eV on average (under 1% of the mean energy or gap), though a shallow carrier's can move by 0.2. In that functional VASP repeated 49 formation energies to 0.02 eV on average (0.7% of their mean size), and 99 levels to under 0.01 eV (0.3% of the gap). In 59 cases from across this kind, a search with three times the starts found an HSE06 state that was over 0.1 eV lower (4% of a typical gap) at 10 of 195 charges, by up to 0.85 eV, though at none in a Mo or W dichalcogenide.", "definitions": "A defect counts as named while its guests stay near their sites and no other atom leaves its own by most of a bond. Other defects of the same atoms, such as swaps, weren't searched in full. Charge transition levels are thermodynamic, between the lowest shapes and spins found at each charge, and include the weakly screened energy of charging a sheet in vacuum. Of the band gaps, only the screened hybrid's and G₀W₀'s have that energy too, so a level just beyond another method's edge (a negative depth) can be inside a free sheet's gap. The screened hybrid's depths can be a few tenths of an eV too large, as its gap is mostly wider than G₀W₀'s and lacks spin–orbit coupling. A substrate or a dielectric would narrow the gap, and make donors and acceptors shallower. A carrier spreads over the cell if its mean weight on the outer half of the atoms is over 60% of that on all. A charge that is only such a carrier isn't counted, and a method that doesn't hold a charge has no value for its levels. A defect that is positive at mid-gap acts as a donor, and one that is negative as an acceptor, while a neutral one may still be a deep trap. There two charges are given where a level lies within 0.1 eV, and a neutral defect's spread carrier counts as given up. The screening length is 2π times the in-plane polarisability. One-electron levels are Kohn–Sham eigenvalues above that method's valence band, aligned by the far atoms with no charge correction. They're among the ten bands on either side of the last filled one, less those that spread over the cell. Without spin or spin–orbit coupling each holds two electrons. HSE06's solid reservoirs have r²SCAN+rVV10's cells, which are scaled to its own minimum unless they hold layers, chains or molecules. In a limit that is rich in one of the host's elements, the monolayer sets the other's, and no further compound is considered. A method in which the monolayer is unstable against its elements has no such limits. Heights count from the bent sheet, and nearest atoms are in Å from the defect's middle, with z along the normal. Moments are Hirshfeld's. A small v is a vacancy.", "notes": ["In HSE06 and r²SCAN+rVV10 neutral Nb_Mo–H_ad is metastable, since the same atoms are lower as another defect, which is described at the end. No barrier between them was calculated, and no other neutral value is of that form.", "At the charge +2, r²SCAN+rVV10 didn't hold a further hole at the defect.", "In r²SCAN+rVV10 the level to the charge -2 lies well inside the conduction band, and isn't listed.", "In the screened hybrid the charge +1 is stable over less than 0.15 eV, which is within the method's error."], "host_values": {"lattice_constants_Å": {"HSE06": [3.15], "r²SCAN+rVV10": [3.172], "rev-vdW-DF2": [3.17]}, "bonds_in_HSE06_Å": {"Mo–S": [2.39]}, "band_gap_eV": {"HSE06": 2.22, "screened hybrid": 2.75, "r²SCAN+rVV10": 1.77, "rev-vdW-DF2": 1.73, "r²SCAN+rVV10 with spin–orbit coupling": 1.73, "G₀W₀ from r²SCAN, on HSE06's structure": 2.49}, "valence_band_from_the_vacuum_eV": {"HSE06": -6.38, "screened hybrid": -6.66, "r²SCAN+rVV10": -6.16, "rev-vdW-DF2": -6.16, "r²SCAN+rVV10 with spin–orbit coupling": -6.12}, "static_screening_length_in_r²SCAN+rVV10_Å": 42.2, "formation_energy_eV_per_formula_unit": {"HSE06": -2.92, "r²SCAN+rVV10": -2.78, "rev-vdW-DF2": -2.68}}, "formation_energy_when_neutral_eV": {"caution": "Some of these results are doubtful; see the notes after them.", "from bcc Nb, H₂ gas and bcc Mo": {"HSE06": -0.38, "r²SCAN+rVV10": -0.3, "rev-vdW-DF2": -0.09}, "on the two limits": "They are lower bounds, since a guest's own compounds with the host's elements may form first, which can raise them by several eV.", "Mo-rich, with Nb from bcc Nb and H from H₂ gas": {"HSE06": -0.38, "r²SCAN+rVV10": -0.3, "rev-vdW-DF2": -0.09}, "S-rich, with Nb from bcc Nb and H from H₂ gas": {"HSE06": -3.3, "r²SCAN+rVV10": -3.08, "rev-vdW-DF2": -2.77}, "notes_on_the_results": {"caution": ["At the charge 0 the same atoms were 0.1 eV lower as another defect, in HSE06, which isn't counted."]}}, "energy_to_part_it_into_its_two_neutral_defects_eV": {"HSE06": 1.65, "r²SCAN+rVV10": 1.49, "rev-vdW-DF2": 1.51}, "charge_with_the_Fermi_level_at_mid_gap": {"HSE06": "0", "screened hybrid": "0", "r²SCAN+rVV10": "0", "rev-vdW-DF2": "0"}, "charges_stable_within_the_gap": {"HSE06": [0], "screened hybrid": [1, 0, -1]}, "charge_transition_levels": [{"transition": "(+1/0)", "caution": "Some of these results are doubtful; see the notes after them.", "from_the_vacuum_eV": {"HSE06": -6.59, "screened hybrid": -6.56}, "above_the_valence_band_eV": {"HSE06": -0.22, "screened hybrid": 0.1}, "below_the_conduction_band_eV": {"HSE06": 2.44, "screened hybrid": 2.65}, "notes_on_the_results": {"caution": ["The defect overlaps its images, so this value depends on the cell's size. At the charge +1 the same atoms were 0.2 eV lower as another defect, in r²SCAN+rVV10's rough search, which isn't counted. At the charge 0 the same atoms were 0.1 eV lower as another defect, in HSE06, which isn't counted."]}}, {"transition": "(0/-1)", "caution": "Some of these results are doubtful; see the notes after them.", "from_the_vacuum_eV": {"HSE06": -4.11, "screened hybrid": -4.16, "r²SCAN+rVV10": -4.17, "rev-vdW-DF2": -4.2, "r²SCAN+rVV10 with spin–orbit coupling": -4.17}, "above_the_valence_band_eV": {"HSE06": 2.27, "screened hybrid": 2.5, "r²SCAN+rVV10": 1.99, "rev-vdW-DF2": 1.96, "r²SCAN+rVV10 with spin–orbit coupling": 1.96}, "below_the_conduction_band_eV": {"HSE06": -0.05, "screened hybrid": 0.25, "r²SCAN+rVV10": -0.23, "rev-vdW-DF2": -0.24, "r²SCAN+rVV10 with spin–orbit coupling": -0.23}, "notes_on_the_results": {"caution": ["At the charge 0 the same atoms were 0.1 eV lower as another defect, in HSE06, which isn't counted."]}}], "agreement_of_the_methods": "HSE06, r²SCAN+rVV10 and rev-vdW-DF2 agree on the sign of the formation energy from the elements, and span 0.29 eV, or 76% of the largest. HSE06, screened hybrid, r²SCAN+rVV10 and rev-vdW-DF2 agree on its charge at mid-gap. From the vacuum, the 2 functionals' (+1/0) levels span 0.03 eV, or 1% of HSE06's gap. From the vacuum, the 4 functionals' (0/-1) levels span 0.09 eV, or 4% of HSE06's gap.", "states": [{"charge": 1, "method": "HSE06", "net_spin_μB": 1, "structure": "One Nb lies 0.08 Å sideways from a site of Mo, with 6 S at 2.42 (×2), 2.43 (×3) and 2.45 Å and 6 Mo at 3.10, 3.12, 3.15, 3.22, 3.27 and 3.31 Å. One H lies 1.27 Å beyond the sheet's outer plane of atoms, in line with a site of S along the normal, with 1 S at 1.35 Å. The Nb and the H are 3.49 Å apart.", "largest_moments_μB": ["Mo 0.15", "Mo 0.12", "Nb 0.06"], "Bader_charges_e": ["Nb +1.69", "H +0.10"], "one_electron_levels_in_the_gap_eV": {"HSE06": ["0.25: down, empty, 64% on Mo, 30% on S, 6% on Nb"]}, "charge_correction_eV": 0.78, "nearest_atoms": ["Nb 0.91 0.50 0.02", "H -0.91 -0.50 2.83", "S -0.78 -0.45 1.49", "S -0.78 -0.44 -1.49", "S 2.46 -0.45 -1.57", "S 2.47 -0.45 1.59", "S 0.83 2.36 -1.56", "S 0.83 2.37 1.57", "Mo 4.00 0.49 0.01", "Mo 2.42 3.23 0.01", "Mo 2.41 -2.26 0.01", "Mo -0.75 3.26 0.01", "Mo -0.76 -2.31 0.03", "Mo -2.40 0.50 0.03", "S -3.95 -0.44 1.58", "S -2.34 -3.19 1.57", "S -2.33 2.33 1.56", "S 0.85 -3.19 1.57"]}, {"charge": 0, "method": "HSE06", "net_spin_μB": 0, "structure": "One Nb lies 0.06 Å sideways from a site of Mo, with 6 S at 2.42 (×5) and 2.45 Å and 6 Mo at 3.13 (×2), 3.17 (×2) and 3.26 (×2) Å. One H lies 1.26 Å beyond the sheet's outer plane of atoms, in line with a site of S along the normal, with 1 S at 1.35 Å. The Nb and the H are 3.50 Å apart.", "Bader_charges_e": ["Nb +1.68", "H +0.08"], "one_electron_levels_in_the_gap_eV": {"HSE06": [], "r²SCAN+rVV10 with spin–orbit coupling": []}, "nearest_atoms": ["Nb 0.90 0.52 0.01", "H -0.90 -0.52 2.82", "S -0.76 -0.44 1.48", "S -0.75 -0.43 -1.51", "S 0.86 2.36 -1.56", "S 2.48 -0.44 -1.56", "S 0.86 2.38 1.58", "S 2.49 -0.44 1.58", "Mo 4.03 0.49 0.01", "Mo 2.44 3.25 0.01", "Mo 2.44 -2.26 0.01", "Mo -0.73 3.24 0.01", "Mo -2.36 0.51 0.02", "Mo -0.74 -2.30 0.02", "S -2.32 -3.18 1.56", "S -3.91 -0.42 1.56", "S 0.87 -3.17 1.56", "S -2.31 2.34 1.56"], "next_states_found": [{"higher_by_eV": {"HSE06": 0.21}, "net_spin_μB": 0, "structure": "One Nb lies on a site of Mo, with 1 H at 2.01 Å, 6 S at 2.43 (×3), 2.45 (×2) and 2.62 Å and 6 Mo at 3.18 Å. One H lies 1.92 Å along the normal and 0.61 Å sideways from a site of Mo, with 1 S at 1.43 Å and 1 Nb at 2.01 Å. The Nb and the H are 2.01 Å apart."}]}, {"charge": -1, "method": "HSE06", "net_spin_μB": 1, "structure": "One Nb lies on a site of Mo, with 6 S at 2.43 (×5) and 2.50 Å and 6 Mo at 3.17 (×5) and 3.24 Å. One H lies 1.14 Å beyond the sheet's outer plane of atoms, leaning from its nearest atom, with 1 S at 1.38 Å. The Nb and the H are 3.14 Å apart.", "largest_moments_μB": ["Mo 0.70", "S 0.11", "H 0.07"], "Bader_charges_e": ["Nb +1.68", "H +0.02"], "one_electron_levels_in_the_gap_eV": {"HSE06": ["0.06: up, filled, 49% on Mo, 40% on S, 10% on Nb", "0.79: up, filled, 53% on Mo, 36% on S, 8% on H", "0.09 (×2): down, filled, 62% on Mo, 32% on S, 6% on Nb", "0.16: down, filled, 62% on Mo, 30% on S, 8% on Nb"], "r²SCAN+rVV10 with spin–orbit coupling": ["0.09 (×2): filled", "0.14: filled", "0.89: filled"]}, "charge_correction_eV": 0.74, "nearest_atoms": ["Nb 0.32 0.77 0.07", "H -0.32 -0.77 2.73", "S -1.19 -0.24 1.80", "S -1.28 -0.17 -1.49", "S 0.32 2.61 -1.53", "S 1.91 -0.15 -1.52", "S 0.31 2.66 1.60", "S 1.96 -0.17 1.60", "S 0.34 -2.91 1.58", "Mo -1.26 -1.99 0.08", "Mo 3.49 0.77 0.02", "Mo 1.90 3.52 0.02", "Mo -1.27 3.52 0.01", "Mo 1.91 -1.98 0.03", "Mo -2.91 0.81 -0.08", "S -2.87 -2.89 1.58"], "next_states_found": [{"higher_by_eV": {"HSE06": 0.15}, "net_spin_μB": 1, "structure": "One Nb lies 0.05 Å sideways from a site of Mo, with 6 S at 2.43 (×5) and 2.45 Å and 6 Mo at 3.13 (×2), 3.19 (×2) and 3.30 (×2) Å. One H lies 1.22 Å beyond the sheet's outer plane of atoms, in line with a site of S along the normal, with 1 S at 1.35 Å. The Nb and the H are 3.44 Å apart."}]}], "lowest_neutral_shapes_of_the_search": [{"method": "r²SCAN+rVV10, roughly, in the small cell", "above_the_lowest_eV": 0.0, "net_spin_μB": 0, "structure": "One Nb lies 0.06 Å sideways from a site of Mo, with 6 S at 2.44 (×5) and 2.46 Å and 6 Mo at 3.15 (×2), 3.19 (×2) and 3.28 (×2) Å. One H lies 1.28 Å beyond the sheet's outer plane of atoms, in line with a site of S along the normal, with 1 S at 1.35 Å. The Nb and the H are 3.53 Å apart."}, {"method": "r²SCAN+rVV10, roughly, in the small cell", "above_the_lowest_eV": 0.2, "net_spin_μB": 0, "structure": "One Nb lies on a site of Mo, with 1 H at 2.02 Å, 6 S at 2.44 (×3), 2.46 (×2) and 2.64 Å and 6 Mo at 3.19 Å. One H lies 1.92 Å along the normal and 0.62 Å sideways from a site of Mo, with 1 S at 1.43 Å and 1 Nb at 2.02 Å. The Nb and the H are 2.02 Å apart."}, {"method": "r²SCAN+rVV10, roughly, in the small cell", "above_the_lowest_eV": 0.4, "net_spin_μB": 0, "structure": "One Nb lies on a site of Mo, with 6 S at 2.44 (×5) and 2.49 Å and 6 Mo at 3.17 (×3), 3.20 (×2) and 3.23 Å. One H lies 0.35 Å beyond the sheet's outer plane of atoms, with 1 S at 1.42 Å and 1 Mo at 1.99 Å. The Nb and the H are 3.41 Å apart."}], "the_same_neutral_atoms_as_another_defect": {"lower_by_eV": {"HSE06": 0.08, "r²SCAN+rVV10": 0.16}, "method": "HSE06", "net_spin_μB": 0, "structure": "One Nb lies on a site of Mo, with 1 H at 1.91 Å, 6 S at 2.42 (×2) and 2.46 (×4) Å and 6 Mo at 3.14 (×2), 3.18 (×2) and 3.21 (×2) Å. One H lies in the sheet's middle plane, in a hollow, with 2 Mo at 1.83 Å and 1 Nb at 1.91 Å. The Nb and the H are 1.92 Å apart."}, "run_times": ["r²SCAN+rVV10 single point in our DFT code (48 atoms): 16 s on 4 vCPUs (AMD EPYC).", "r²SCAN+rVV10 rough relaxations of the search, up to eight in turn, in our DFT code, 21 runs (49 atoms): 49 to 1,226 s each on 4 vCPUs (AMD EPYC, Intel Xeon).", "relaxations with a learned potential, and not DFT (49 atoms): 11 s on one shared H100.", "relaxations with the learned potential PET-MAD, and not DFT (49 atoms): 163 s on 16 vCPUs (AMD EPYC).", "r²SCAN+rVV10 single point in our DFT code, 4 runs (108 to 109 atoms): 28 to 90 s each on 16 vCPUs (AMD EPYC).", "r²SCAN+rVV10 relaxation in our DFT code, 14 runs (109 atoms): 60 to 448 s each on 16 vCPUs (AMD EPYC, Intel Xeon).", "HSE06 single point in our DFT code (108 atoms): 13 s on one H200.", "HSE06 relaxation in our DFT code, 6 runs (109 atoms): 14 to 31 s each on one H200.", "r²SCAN+rVV10 search for a lower electronic state in our DFT code, 3 runs (109 atoms): 252 to 731 s each on 16 vCPUs (AMD EPYC).", "HSE06 search for a lower electronic state in our DFT code, 3 runs (109 atoms): 41 to 52 s each on one H200.", "HSE06 relaxation in our DFT code (109 atoms): 23 s on one H100.", "HSE06 search for a lower electronic state in our DFT code (109 atoms): 49 s on one H100.", "screened hybrid single point in our DFT code (108 atoms): 24 s on one H200.", "screened hybrid single point with a search for a lower electronic state in our DFT code (109 atoms): 128 s on one H100.", "rev-vdW-DF2 single point in our DFT code (108 atoms): 30 s on 16 vCPUs (AMD EPYC).", "rev-vdW-DF2 relaxation with a search for a lower electronic state in our DFT code, 3 runs (109 atoms): 81 to 368 s each on 16 vCPUs (AMD EPYC, Intel Xeon).", "screened hybrid single point with a search for a lower electronic state in our DFT code, 2 runs (109 atoms): 37 to 90 s each on one H200.", "r²SCAN+rVV10 spin–orbit single point in our DFT code (108 atoms): 11 s on one H200.", "r²SCAN+rVV10 spin–orbit single point with a search for a lower electronic state in our DFT code, 2 runs (109 atoms): 19 to 37 s each on one H200."]}